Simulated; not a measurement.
{"formula": "CsK4AgP2", "space_group": "P6_3/mmc", "property": "relaxed structure and formation energy", "method": {"name": "r²SCAN+rVV10", "program": "dft"}, "notes": ["A learned potential took the relaxation's first steps, and DFT finished it. No distortion of lower symmetry was looked for, except any that an order of spins or orbitals brings, so the crystal may be unstable against one.", "The hull is built from a list of measured and predicted phases of these elements, in the same method. Most of those were relaxed by a learned potential and then loosely by DFT, which in a few left the potential's cell as it was.", "In our tests the cohesive energies of 22 transition metals missed by 0.4 eV per atom on average, and a compound carries its elements' errors in proportion.", "A label such as K1 counts that element's sites, in the structure's order.", "The formation energy is relative to bcc Cs, bcc K, fcc Ag and black P (measured enthalpies usually start from red P or else from white P, which lies higher).", "Our list of phases has no other structure of this formula, so none was compared."], "caution": "Some of these results are doubtful; see the notes after them.", "structure": {"cell": {"a": 5.743, "c": 18.777}, "sites": [["Cs", "2c", "1/3", "2/3", 0.25], ["K", "4e", 0, 0, 0.1375], ["K", "4f", "1/3", "2/3", 0.0487], ["Ag", "2d", "1/3", "2/3", 0.75], ["P", "4f", "1/3", "2/3", 0.6206]], "relaxed_in": "r²SCAN+rVV10", "before_relaxation": {"source": "a calculated one, made by putting other elements into a structure from the Materials Project or the Crystallography Open Database and relaxing it with the learned potential PET-OMat", "space_group": "P6_3/mmc", "cell": {"a": 5.857, "c": 19.019}, "sites": [["Cs", "2c", "1/3", "2/3", 0.25], ["K", "4e", 0, 0, 0.135], ["K", "4f", "1/3", "2/3", 0.0473], ["Ag", "2d", "1/3", "2/3", 0.75], ["P", "4f", "1/3", "2/3", 0.6211]]}}, "values": {"formation_energy_eV_per_atom": -0.392, "energy_above_hull_meV_per_atom": 8, "cohesive_energy_eV_per_atom": 2.23, "band_gap_eV": 0.87, "gap_is_direct": false, "least_direct_gap_eV": 0.93, "density_g_per_cm3": 2.84, "volume_Å3_per_atom": 33.53, "magnetic_order": "none", "dimensions_of_bonding": 3, "is_polar": false, "nearest_neighbours_Å": {"Ag–P": 2.43, "K–P": 3.18, "Cs–Ag": 3.32}, "neighbours": {"Cs": "3 Ag at 3.32 Å and 8 K (2 at 3.78 and 6 at 3.93 Å)", "K1": "3 P at 3.33 Å, 3 K at 3.71 Å, 3 Ag at 3.93 Å and 3 Cs at 3.93 Å", "K2": "4 P (1 at 3.18 and 3 at 3.58 Å), 6 K (3 at 3.71 and 3 at 3.79 Å) and 1 Cs at 3.78 Å [KP₄ tetrahedron, uneven bonds]", "Ag": "2 P at 2.43 Å (180° apart) and 3 Cs at 3.32 Å", "P": "1 Ag at 2.43 Å and 7 K (1 at 3.18, 3 at 3.33 and 3 at 3.58 Å) [distorted PAgK₇ cube]"}, "lowest_mixture_of_other_formulas": [{"formula": "K2AgP", "space_group": "Cmcm", "share_of_atoms": 0.5, "formation_energy_eV_per_atom": -0.438, "structure_is_from": "the Materials Project"}, {"formula": "K3P", "space_group": "P6_3/mmc", "share_of_atoms": 0.25, "formation_energy_eV_per_atom": -0.36, "structure_is_from": "the Materials Project"}, {"formula": "Cs2KP", "space_group": "P6_3/mmc", "share_of_atoms": 0.25, "formation_energy_eV_per_atom": -0.364, "structure_is_by_analogy": true}], "energy_above_that_mixture_meV_per_atom": 8}, "notes_on_the_results": {"notes": ["No moments survive from a start with parallel spins.", "The band gap is indirect, from M to Γ. The least direct gap lies at Γ.", "At its size, the gap in r²SCAN+rVV10 is typically 20 to 40% too narrow, by our tests, and can be under half the real one."], "on_the_method": {"known_error": "On compounds with a large volume per atom in our tests, it missed measured formation enthalpies by 0.06 eV per atom and volumes by 1.7% on average. Its competing phases and elements may have used any of our builds. Put on one zero, their energies agreed within 0.13 meV per atom in nine of ten, but about one magnetic run in fifty ended in another state."}}, "run_times": {"relaxation_and_ground_state": ["The learned potential PET-MAD, first guess at the structure, which DFT may not use (16 atoms): 12 s on 4 vCPUs (AMD EPYC).", "r²SCAN+rVV10 single point, 3 runs (16 atoms): from 27 s (98 k-points) to 32 s (96 k-points) on 4 vCPUs (Intel Xeon), summing to 88 s.", "r²SCAN+rVV10 relaxation (16 atoms, 50 k-points, 5 steps): 10 s on 16 vCPUs (Intel Xeon).", "r²SCAN+rVV10 single point with band energies, 2 runs (16 atoms, 72 k-points): 8 s (bands at 8 k-points) and 13 s (bands at 47 k-points) on 16 vCPUs (Intel Xeon).", "Together these used 15 vCPU-minutes."]}}